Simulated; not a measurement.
{"formula": "Cu2ZnSnSe3S", "space_group": "P1", "property": "point defect", "of": {"defect": "Al on Sn's site"}, "method": {"name": "HSE06 supercell at one k-point, with the atoms held where r²SCAN left them after a search in PBEsol, and corrected for its size", "program": "VASP 6.6.1, with our DFT code for the band gap and the permittivities, and pydefect 0.10.1 for the correction"}, "notes": ["Charges from +1 to −1 were calculated, in a supercell of 48 atoms whose images lie 10.5 Å apart. There, at one mean-value k-point, away from Γ, VASP relaxed nine defect structures with PBEsol, and then, with r²SCAN, the best at each charge that the defect held. A relaxation stops, often at its first step in the second functional, once it is predicted to gain under 4 meV more in the first or 8 meV in the second, and that gain is counted. One that runs out of steps may have up to 50 meV left. The size correction (after Kumagai and Oba) uses a static permittivity of 12.4 to 13.3 by axis, from our DFT code's perturbation theory with r²SCAN. That functional gives this crystal a direct gap of only 0.19 eV, so the permittivity is a rough one, from a coarse k-mesh that avoids the points of high symmetry.", "Only the nearest neighbours are listed, so longer bonds may be left out.", "A shallow level's depth isn't the hybrid's own, since the model takes its mass and permittivity from the study in r²SCAN.", "The remaining notes are on the crystal's structure and ground state.", "r²SCAN puts Cu's and Ag's filled d levels too high, so such a compound's gap is typically 0.6 to 1.1 eV too narrow, and can close."], "caution": "Some of these results are doubtful; see the notes after them.", "values": {"host_band_gap_eV": 0.91, "stable_charges": [0, -1], "transition_levels": [{"charges": "0/-1", "above_valence_band_eV": 0.03, "below_conduction_band_eV": 0.87, "kind": "shallow acceptor"}]}, "structure": {"cell": {"a": 5.625, "b": 5.627, "c": 6.872, "alpha": 114.05, "beta": 113.9, "gamma": 90.16}, "sites": [["Cu", "1a", 0, 0, 0], ["Cu", "1a", 0.2953, 0.7635, 0.5282], ["Zn", "1a", 0.5277, 0.4827, 0.0084], ["Sn", "1a", 0.7702, 0.2402, 0.5157], ["Se", "1a", 0.1623, 0.6411, 0.7755], ["Se", "1a", 0.3739, 0.373, 0.2542], ["Se", "1a", 0.9134, 0.8537, 0.2547], ["S", "1a", 0.6448, 0.1129, 0.7714]], "relaxed_in": "r²SCAN", "starting_structure": "a calculated one from the Materials Project"}, "ground_state": {"method": "r²SCAN", "program": "our DFT code", "energy_above_hull_meV_per_atom": 16, "magnetic_order": "none"}, "notes_on_the_results": {"notes": ["VASP then ran HSE06 on two of the defect's structures and on the perfect cell, with the atoms held. Those are the states that were stable in r²SCAN or might become so, and the hybrid hasn't tested any other charge. The valence-band top is the perfect cell's highest level, moved by r²SCAN's step from its k-point to the true top, and the gap of 0.9 eV is HSE06's by our DFT code. These values leave out spin–orbit coupling, which narrows the ground state's gap by 0.02 eV.", "As the Fermi level rises through the gap, the defect's charge goes from 0 to −1. (0/−1) is shallow: no deeper state of its hole was found, and a hydrogen-like model with a calculated band mass of 0.4 free-electron masses binds it by roughly 0.033 eV. No positive state was found to be stable in the gap.", "Counting from the valence-band top, the study from r²SCAN's energies, in the same gap, has (0/−1) shallow, about 0.033 eV from the valence-band top by a hydrogen-like model.", "At a charge of −1, it has 1 S at 2.29 Å and 3 Se at 2.40 Å, where Sn had 1 S at 2.48 Å and 3 Se at 2.57 Å.", "In HSE06 some of the charge is in a band at a charge of 0, so that state is left out.", "These further numbers aren't settled. A state at a charge of 0 isn't counted, since some of the charge is in a band. If it is counted, then by HSE06's own states, at 0 and −1, (0/−1) lies 0.08 eV above the valence-band top. The energy of so spread a hole depends on the cell. At its one k-point, the perfect crystal's highest filled level lies 0.20 eV below the valence-band top, and the hole gains up to 0.12 eV by exchange with itself."], "on_the_method": {"known_error": "Only two deep acceptors' levels were checked, which were 0.06 and 0.13 eV deeper than measured."}}, "run_times": {"this_property": ["Our DFT code, r²SCAN single point (8 atoms, 4×4×4 k-mesh): 30 s on 4 vCPUs (Intel Xeon Platinum 8124M).", "Our DFT code, HSE06 single point with band energies, 2 runs (8 atoms, 100 k-points): 83 s (bands at 2 k-points) and 3.5 min (bands at 7 k-points) on 16 vCPUs.", "Our DFT code, HSE06 single point (8 atoms, 100 k-points): 2.8 min on 16 vCPUs (AMD EPYC).", "Our DFT code, r²SCAN single point with band energies (8 atoms, 5×5×5 k-mesh, bands at 4 k-points): 17 s on 4 vCPUs (Intel Xeon 6975P-C).", "Our DFT code, r²SCAN DFPT permittivity and Born charges with their ground state (8 atoms, 4×4×4 k-mesh): 10 min on 4 vCPUs (AMD EPYC 9R45).", "Our DFT code, r²SCAN DFPT Γ-point phonons with their ground state (8 atoms, 4×4×4 k-mesh): 4.3 min on 4 vCPUs (Intel Xeon 6975P-C).", "pydefect, finite-size charge corrections, 9 runs: 2 to 3 s each on 4 vCPUs, summing to 21 s.", "Its runs, timed or not, include those on the perfect crystal, and the semilocal search for the defect's structures."]}}